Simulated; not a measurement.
{"formula": "Pb3(B3O7)(NO3)", "space_group": "Pnma", "property": "the gap and the moments in a hybrid functional", "method": {"name": "a hybrid functional, starting from the crystal as relaxed in r²SCAN", "program": "dft", "settings": {"hybrid": "r2SCAN0"}, "run_in": "r²SCAN0", "as_run": ["The DFT code calculated the crystal as relaxed in r²SCAN, with no atom moved, in r²SCAN0, which has 25% exact exchange at every range, with the rest of exchange and correlation from r²SCAN."], "in_general": "Bands and any moments are made self-consistent in the hybrid from the ground state's magnetic order, with atoms held and without spin–orbit coupling. The less a crystal screens, the more exact exchange it needs. In our tests against 125 nonmagnetic solids' measured gaps, HSE06 was mostly nearer where PBE0 gave under 5 eV, which averaged 0.5 too wide. PBE0 was nearer above. Beyond 6.5 eV both fell short. The DFT code gives the levels and the moments, and our own scripts find the band edges among them.", "caveats": ["Spin–orbit coupling, which is left out, may narrow this gap. In our tests on 186 insulators with lead, pooled over methods from PBE and r²SCAN to hybrids and G₀W₀, it took 0.3 eV off the gap in the median, and up to 1.4."]}, "notes": ["The DFT code calculated the crystal as relaxed in r²SCAN, with no atom moved, in r²SCAN0, which has 25% exact exchange at every range, with the rest of exchange and correlation from r²SCAN."], "structure": {"cell": {"a": 10.392, "b": 7.987, "c": 11.162}, "sites": [["Pb", "4c", 0.2248, 0.25, 0.0387], ["Pb", "8d", 0.0802, 0.5206, 0.768], ["B", "4c", 0.1581, 0.25, 0.3046], ["B", "8d", 0.1243, 0.0982, 0.4969], ["N", "4c", 0.3863, 0.25, 0.5866], ["O", "4c", 0.0512, 0.25, 0.218], ["O", "4c", 0.1055, 0.25, 0.5559], ["O", "4c", 0.2801, 0.25, 0.2377], ["O", "4c", 0.3712, 0.25, 0.6977], ["O", "8d", 0.1038, 0.6137, 0.0308], ["O", "8d", 0.1216, 0.5448, 0.5628], ["O", "8d", 0.1519, 0.0958, 0.3772]], "relaxed_in": "r²SCAN", "starting_structure": "a measured one from the Crystallography Open Database"}, "values": {"band_gap_by_r²SCAN0_in_eV": 5.5}, "notes_on_the_results": {"notes": ["Band gap (r²SCAN0): 5.50 eV, indirect, from Γ to the zone-boundary point k = (0.5, 0, 0.5). The least direct gap is 5.52 eV, at Γ. The nitrate ion also absorbs light near 4.1 eV, by an excitation within the ion, which a band gap leaves out (in water at 303 nm: Holliman et al., 2017, Sci. Rep. 7, 11105). Spin–orbit coupling, which is left out, may narrow this gap. In our tests on 186 insulators with lead, pooled over methods from PBE and r²SCAN to hybrids and G₀W₀, it took 0.3 eV off the gap in the median, and up to 1.4. r²SCAN's own gap is 3.52 eV, and its least direct gap is 3.56 eV. Here k is in the reciprocal axes of the conventional cell."]}, "run_times": {"this_calculation": ["r²SCAN0 single point with band energies (68 atoms, 8 k-points, bands at 4 k-points): 85 s on 32 vCPUs (Intel Xeon)."]}}